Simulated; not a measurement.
{"formula": "YBe13", "space_group": "Fm-3c", "property": "Bader charges", "method": {"name": "r²SCAN, with Bader's analysis of the density", "program": "our DFT code", "known_error": "In our tests on over 100 crystals, our DFT code's and VASP's mean charges of an element differed by 0.01 e in the median, and by about 0.3 e at most, in perchlorates, where our DFT code's match a calculation with all the electrons."}, "notes": ["Sites are numbered by element in the order of the structure's list, and are given only where an element's atoms differ by 0.05 e or more.", "A Bader charge is not an oxidation state: in a salt it's usually smaller, and in an alloy it also counts how the atoms share the space.", "Our own script averages the atoms' charges, and gives any maximum of the density on a bond between two like atoms of a non-metal or metalloid to those atoms.", "Electrons between the atoms, as in an electride, count as an atom's unless the density has a maximum there."], "values": {"mean_charges_e": {"Y": 1.62, "Be": -0.12}, "charges_of_unlike_sites_e": {"Be1": -7.65, "Be2": 0.5}, "mean_basin_volumes_Å3": {"Y": 14.6, "Be": 9.1}}, "structure": {"cell": {"a": 10.19}, "sites": [["Y", "8a", 0.25, 0.25, 0.25], ["Be", "8b", 0, 0, 0], ["Be", "96i", 0, 0.1137, 0.1764]], "relaxed_in": "r²SCAN", "starting_structure": "a calculated one from the Materials Project"}, "ground_state": {"method": "r²SCAN", "program": "our DFT code", "energy_above_hull_meV_per_atom": 0, "magnetic_order": "none"}, "run_times": {"this_property": ["Our DFT code, r²SCAN single point with Bader charges (28 atoms, 7×7×7 k-mesh): 8.7 min on 4 vCPUs (AMD EPYC)."]}}